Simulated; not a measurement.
{"formula": "TlTi2Cl8", "space_group": "P-1", "property": "band gap", "method": {"name": "HSE06, without phonons or spin–orbit coupling", "program": "dft", "known_error": "In our tests on 44 magnetic insulators of 3d metals, HSE06 missed the measured gap, mostly an edge of absorption, by 0.7 eV on average, and was usually too wide."}, "notes": ["The least direct gap is taken within one spin.", "Spin–orbit coupling, which is left out, may narrow or close this gap.", "In our tests on 202 insulators with thallium, it took 0.15 eV off the gap in the median, and up to 1.0.", "HSE06 can hold up moments and open a false gap in a compound that is really a metal, as many with one d electron or a mixed valence are.", "HSE06 with spin–orbit coupling isn't set up here for magnets.", "Coordinates of k are in the reciprocal axes of the conventional cell.", "The remaining notes are on the crystal's structure and ground state.", "r²SCAN+U+rVV10 can choose the wrong magnetic order, or give one to a crystal that really has none.", "A U can give moments to a compound with one d electron that really has none, as it does the metal SrVO₃, and VO₂, whose ions really pair.", "With a U, an order of the d orbitals can distort a crystal far more than it really does."], "caution": "Some of these results are doubtful; see the notes after them.", "structure": {"cell": {"a": 6.307, "b": 6.366, "c": 8.771, "alpha": 90.06, "beta": 91.12, "gamma": 118.96}, "sites": [["Tl", "1a", 0, 0, 0], ["Ti", "2i", 0.3362, 0.6702, 0.2584], ["Cl", "2i", 0.002, 0.6785, 0.3235], ["Cl", "2i", 0.3151, 0.3225, 0.3208], ["Cl", "2i", 0.324, 0.003, 0.6736], ["Cl", "2i", 0.3351, 0.6735, 0.0023]], "relaxed_in": "r²SCAN+U+rVV10 (U = 1.4 eV on Ti)", "starting_structure": "a calculated one from the Alexandria database"}, "values": {"band_gap_eV": 0.23, "gap_type": "indirect", "valence_top_at": "zone-boundary point k = (0.5, −0.5, 0)", "conduction_bottom_at": "zone-boundary point k = (0.5, 0, 0)", "least_direct_gap_eV": 0.27, "least_direct_gap_at": "zone-boundary point k = (0.5, −0.5, 0)", "band_gap_with_spin_orbit_eV": null, "sizes_of_the_largest_moments_within_atomic_spheres_μB": {"Ti": 0.73}}, "ground_state": {"method": "r²SCAN+U+rVV10", "program": "dft", "energy_above_hull_meV_per_atom": 132, "band_gap_eV": 0.0, "band_gap_with_spin_orbit_eV": 0.0, "magnetic_order": "ferromagnetic"}, "notes_on_the_results": {"notes": ["Both edges belong to the majority spin.", "HSE06's state is the lower of two that were found with the d or f orbitals filled differently, by 3 meV per atom.", "The remaining notes are on the crystal's structure and ground state.", "The crystal's relaxation began in space group P-3m1 with 11 atoms in the primitive cell, and didn't keep that symmetry.", "The ground state's Fermi level lies about 0.1 eV above a gap of about 2.8 eV, with 1 electron between them for every 11 atoms, and less than 0.1 eV below a gap of about 0.7 eV, with 1 hole between them for every 11 atoms.", "The crystal comes out as a metal with its U, which suits insulators: a U favours moments, and an order of charges or orbitals that would open a gap can be missed."]}, "run_times": {"this_property": ["HSE06 single point with band energies, 3 runs (11 atoms, 75 k-points, spin-polarised): from 88 s (bands at 7 k-points) to 1.9 min (bands at 14 k-points) on 32 vCPUs (Intel Xeon), summing to 5.0 min.", "PBEsol+U single point, 2 runs (11 atoms, 12 k-points, spin-polarised): 12 to 15 s each on 4 vCPUs (Intel Xeon).", "PBEsol+U search for the lowest filling of the orbitals (11 atoms, 12 k-points, spin-polarised, light settings): 2.7 min on 4 vCPUs (Intel Xeon).", "Together these used 2.9 vCPU-hours."]}}